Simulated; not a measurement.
{"formula": "Ac2MgH8", "space_group": "Imm2", "property": "spin–orbit splittings at the band edges", "method": {"name": "r²SCAN with spin–orbit coupling", "program": "dft", "known_error": "In our tests on 11 semiconductors with no atom heavier than tellurium, r²SCAN's split-off energies were typically 5% under the measured ones (in Carrier and Wei, arXiv:cond-mat/0403409), while its gaps are usually too narrow, and its spin splittings have had only one test against measurement (Sakano et al., arXiv:1205.3005)."}, "notes": ["The bands, and so the gap, were made self-consistent with spin–orbit coupling, with no atom moved.", "Coordinates of k are in the reciprocal axes of the conventional cell.", "The remaining notes are on the crystal's structure and ground state.", "The gap in r²SCAN is typically 20 to 30% too narrow, by our tests."], "structure": {"cell": {"a": 5.232, "b": 11.904, "c": 4.242}, "sites": [["Ac", "4d", 0, 0.3281, 0], ["Mg", "2a", 0, 0, 0.1136], ["H", "4c", 0.2501, 0, 0.4703], ["H", "4d", 0, 0.2055, 0.4965], ["H", "8e", 0.2416, 0.1293, 0.0026]], "relaxed_in": "r²SCAN", "starting_structure": "a calculated one from the Alexandria database"}, "values": {"r²SCAN_gap_without_the_coupling_eV": 2.5, "r²SCAN_gap_with_the_coupling_eV": 2.5, "valence_top_at": "near k = (0.28, 1, 0)", "conduction_bottom_at": "near k = (0, 1, 0.33)", "valence_spin_splitting_meV": 8, "conduction_spin_splitting_meV": 0}, "ground_state": {"method": "r²SCAN", "program": "dft", "energy_above_hull_meV_per_atom": 32, "magnetic_order": "none"}, "notes_on_the_results": {"notes": ["Without the coupling, neither edge is a threefold level that lies clear of the other bands, so no split-off energy is given.", "Spins at the valence edge: the band's two branches lie 7.7 meV apart. The edge is a valley away from the k-points at which time reversal makes them meet, so it has no linear coefficient.", "Spins at the conduction edge: the band's two branches lie within 1 meV of each other. The edge is a valley away from the k-points at which time reversal makes them meet, so it has no linear coefficient."]}, "run_times": {"this_property": ["r²SCAN+SOC single point with band energies (11 atoms, 72 k-points, with a search for the band edges over many further k-points): 69 s on 16 vCPUs (Intel Xeon)."]}}